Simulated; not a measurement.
{"compound": "Nb2(C3H9NSi)2(NMe2)6", "formula": "C18H54N8Nb2Si2", "g_per_mol": 624.7, "ligands_with_charges_guessed_from_their_bond_lengths": {"C3H9NSi": "C[Si](C)(C)[N-2], bound by 1 N to 2 metal atoms in the start", "NMe2": "C[N-]C, bound by 1 N in the start"}, "crystal": "This packing is hypothetical. The start is the measured structure of Ta2(C3H9NSi)2(NMe2)6 (at 168 K, Bhavna Sharma et al., 2012, doi:10.1021/ic2021676; COD 4327901), with its Ta replaced by Nb. A real crystal of the compound, if there is one, may pack or join in another way, which would probably make it less volatile. As it's used here, it's in P-1 and is made of molecules, with 6 C18H54N8Nb2Si2 in a primitive cell.", "method": "Plane-wave PAW DFT in VASP 6.6.1, at 520 eV, without spin–orbit coupling. rev-vdW-DF2 relaxed the crystal, with its cell and in its starting symmetry unless a mode at Γ proved clearly unstable, and the free molecule. r²SCAN-D4, r²SCAN+rVV10 and, in all but the dearest crystals, PBE0-D4 are single points on those structures. The compound is taken to stay this crystal and to evaporate whole: melting, other crystal forms, the loss of a ligand and decomposition weren't calculated, so a value doesn't show that it can be sublimed. Each molecule is in a cube that keeps it over 9 Å from its images, with a dipole correction. The crystal's k-mesh is 1×1×1 for its energies, in a primitive cell of 17.3×17.4×18.7 Å, and repeats over at least 10.5 Å for its relaxation. PBE0's exact exchange is cut off at 7 Å in both phases. No other size of molecule was tried in the vapour. Its vibrations weren't calculated, so it has no vapour pressure, and the crystal's stability is untested.", "known_errors": ["In a check against measurements, rev-vdW-DF2 met our marks for enthalpies and temperatures, but missed our mark for changes between like compounds. They're mostly halides, carbonyls, cyclopentadienyls and β-diketonates, with no amide or alkoxide. Some vibrations, single points and gases' shapes were redone after its first scores.", "On 69 measured crystals the enthalpy's mean error was 13% in rev-vdW-DF2, 13% in r²SCAN-D4, 19% in r²SCAN+rVV10 and 11% in PBE0-D4, with biases of +8%, +3%, +17% and +3%. Part of that is the measurements', as two of one compound differ by 13% on average, in the 39 that have several. In rev-vdW-DF2 the change between 92 like pairs was off by 14 kJ/mol (81% of its mean size), with the right sign in 40 of the 53 changes of 10 kJ/mol or more.", "On 29, the kelvins at which a measured pressure is reached were off by 8%, 12%, 8% and 12%, in that order of methods, and the pressures by a mean 1.0, 1.6, 1.0 and 1.7 powers of ten. For the 16 metal-organics, hypothetical packings included, log10 of the calculated pressure over the measured one averaged +1.2, +1.9, +0.1 and +2.4, and 9 M(acac)3's entropies of sublimation were 12 to 20% too high, which r²SCAN+rVV10's high enthalpies offset.", "Hypothetical packings were off by 24% in 25 enthalpies and 15% in 6 temperatures, in rev-vdW-DF2. The worst temperature, ZrBr4's, was off by -44%.", "A second DFT program, our DFT code, repeated 44 early crystals' static energies on the same structures. It differed by a mean 1.5% in r²SCAN+rVV10, but was always lower in rev-vdW-DF2: by 4 to 7% for compounds with carbon, and by up to 18% for halides.", "In small crystals, 680 eV (six tested) or finer grids (five) moved the static energies by 0.6% at most. Another 3 Å on the least vacuum and the mesh's least repeat (eleven) moved them by up to 0.3%, or 2% in SbI3. A larger cell for the vibrations moved six crystals' entropies by up to 1.6%, and their lowest optical modes by up to 7%, but in 39 whose first cell had forces of over 0.04 eV/Å it moved the entropy by up to 6%, and in 17 of those a low mode by 10 to 58%. ", "For a random 30 early molecules of over 35 atoms, a longer search of the gas's shapes, from another seed, gained at most 0.6 kJ/mol (0.3% of the static energy). "], "spin": {"net_unpaired_electrons": "0", "about": "No other spin of the crystal's own molecule was calculated. The monomer's spin was chosen separately."}, "sublimation": [{"change": "Nb2(C3H9NSi)2(NMe2)6, crystal → Nb2(C3H9NSi)2(NMe2)6, gas", "static_energy_kJ_per_mol": {"rev-vdW-DF2": 137.6, "r²SCAN-D4": 121.1, "r²SCAN+rVV10": 143.4, "PBE0-D4": 112.0, "range": "31.4 kJ/mol, 24% of their mean size"}, "enthalpy_at_298_K_kJ_per_mol_guessed_as_2RT_less": {"rev-vdW-DF2": 132.7, "r²SCAN-D4": 116.1, "r²SCAN+rVV10": 138.5, "PBE0-D4": 107.0, "range": "31.5 kJ/mol, 25% of their mean size"}}, {"change": "1/2 Nb2(C3H9NSi)2(NMe2)6, crystal → NbC9H27N4Si (the monomer), gas", "static_energy_kJ_per_mol": {"rev-vdW-DF2": 120.4, "r²SCAN-D4": 110.0, "r²SCAN+rVV10": 128.3, "PBE0-D4": 100.8, "range": "27.5 kJ/mol, 24% of their mean size"}, "enthalpy_at_298_K_kJ_per_mol_guessed_as_2RT_less": {"rev-vdW-DF2": 115.4, "r²SCAN-D4": 105.1, "r²SCAN+rVV10": 123.3, "PBE0-D4": 95.8, "range": "27.5 kJ/mol, 25% of their mean size"}}], "parts_of_the_first_static_energy_kJ_per_mol": {"parting_the_rigid_molecules_in_rev-vdW-DF2": 141.6, "their_relaxing_in_the_gas_in_rev-vdW-DF2": -3.9, "the_D4_term_of_r²SCAN-D4": 88.6, "the_D4_term_of_PBE0-D4": 132.5}, "in_rev-vdW-DF2": {"mean_bonds_Å": {"relaxed_crystal": {"Nb–N": 2.043, "Nb to Nb (bridged, and perhaps no bond)": 3.172}, "gas": {"Nb–N": 2.044, "Nb to Nb (bridged, and perhaps no bond)": 3.171}}, "crystal": {"density_g_per_cm3": 1.34, "short_contacts_between_molecules_Å": {"H···H": 2.1, "C···H": 2.75, "C···C": 3.33}, "space_group": "P-1", "hall_symbol": "-P 1", "cell_Å_and_degrees": [17.311, 17.366, 18.73, 81.05, 71.962, 60.201], "fractional_sites": "Nb 0.6713 0.2314 0.2985; Nb 0.5641 0.3506 0.1789; Nb 0.0393 0.3154 0.8093; Nb 0.1992 0.3427 0.6893; Nb 0.7011 0.0493 0.8143; Nb 0.7683 0.9033 0.6943; Si 0.8017 0.2038 0.1192; Si 0.4558 0.4190 0.3582; Si 0.0306 0.3359 0.6296; Si 0.1664 0.3884 0.8675; Si 0.7798 0.0993 0.6343; Si 0.7550 0.8304 0.8718; N 0.7160 0.2872 0.3498; N 0.7816 0.1073 0.3041; N 0.5896 0.1786 0.3616; N 0.5617 0.2605 0.1239; N 0.4315 0.4380 0.1687; N 0.6039 0.4393 0.1254; N 0.6989 0.2482 0.1899; N 0.5422 0.3454 0.2873; N 0.1113 0.2053 0.8643; N 0.9483 0.2672 0.8184; N 0.9335 0.4252 0.8631; N 0.1610 0.4592 0.6360; N 0.2730 0.2282 0.6285; N 0.3255 0.3317 0.6835; N 0.0805 0.3250 0.7006; N 0.1463 0.3514 0.7977; N 0.6494 0.1850 0.8249; N 0.5721 0.0688 0.8700; N 0.7944 0.0267 0.8673; N 0.6741 0.9619 0.6334; N 0.9030 0.8446 0.6414; N 0.7623 0.7885 0.6885; N 0.7466 0.0359 0.7056; N 0.7387 0.9119 0.8028; C 0.7213 0.2694 0.4269; C 0.7501 0.3489 0.3136; C 0.7830 0.0236 0.3004; C 0.8708 0.0891 0.3101; C 0.6082 0.1259 0.4285; C 0.5067 0.1873 0.3499; C 0.5878 0.1686 0.1460; C 0.5384 0.2797 0.0527; C 0.3628 0.4137 0.1675; C 0.3904 0.5343 0.1664; C 0.6399 0.4802 0.1590; C 0.5964 0.4740 0.0508; C 0.8591 0.0792 0.1105; C 0.7825 0.2513 0.0248; C 0.8873 0.2328 0.1346; C 0.4591 0.5274 0.3449; C 0.3363 0.4426 0.3613; C 0.4725 0.3771 0.4545; C 0.2108 0.1472 0.8426; C 0.0679 0.1779 0.9357; C 0.9727 0.1741 0.8182; C 0.8512 0.3216 0.8199; C 0.8744 0.4279 0.9381; C 0.9026 0.5124 0.8281; C 0.2075 0.4702 0.5592; C 0.0847 0.5431 0.6687; C 0.3487 0.2151 0.5616; C 0.2586 0.1512 0.6412; C 0.4082 0.2491 0.6882; C 0.3453 0.4050 0.6766; C 0.1060 0.3402 0.5332; C 0.0052 0.2429 0.6272; C 0.9187 0.4437 0.6412; C 0.1368 0.5091 0.8515; C 0.0923 0.3800 0.9631; C 0.2897 0.3231 0.8739; C 0.5558 0.2537 0.8261; C 0.7030 0.2270 0.8281; C 0.5200 0.1168 0.9406; C 0.5213 0.0337 0.8492; C 0.7717 0.0543 0.9436; C 0.8932 0.9865 0.8317; C 0.6845 0.9218 0.5661; C 0.5916 0.0477 0.6463; C 0.9410 0.8110 0.5652; C 0.9752 0.8291 0.6742; C 0.8388 0.6987 0.6829; C 0.6791 0.7847 0.6924; C 0.8818 0.1040 0.6461; C 0.8190 0.0497 0.5384; C 0.6850 0.2166 0.6311; C 0.7176 0.8786 0.9678; C 0.6870 0.7702 0.8798; C 0.8820 0.7468 0.8525; H 0.7940 0.2381 0.4297; H 0.6927 0.2249 0.4549; H 0.6821 0.3318 0.4599; H 0.7064 0.4142 0.3421; H 0.7505 0.3582 0.2542; H 0.8219 0.3243 0.3164; H 0.7165 0.0347 0.2954; H 0.8381 0.9833 0.2517; H 0.7975 0.9825 0.3512; H 0.8871 0.0484 0.3608; H 0.8722 0.1510 0.3130; H 0.9279 0.0505 0.2612; H 0.5531 0.1610 0.4796; H 0.6748 0.1122 0.4352; H 0.6100 0.0614 0.4268; H 0.5157 0.1216 0.3395; H 0.4877 0.2312 0.3023; H 0.4472 0.2153 0.4005; H 0.5290 0.1548 0.1568; H 0.6120 0.1520 0.1968; H 0.6449 0.1227 0.1009; H 0.5991 0.2393 0.0067; H 0.5150 0.3501 0.0376; H 0.4824 0.2649 0.0546; H 0.2992 0.4446 0.2145; H 0.3900 0.3415 0.1718; H 0.3404 0.4368 0.1148; H 0.3638 0.5623 0.1161; H 0.4404 0.5559 0.1658; H 0.3301 0.5654 0.2158; H 0.7128 0.4616 0.1283; H 0.6366 0.4598 0.2179; H 0.5995 0.5537 0.1574; H 0.5489 0.5466 0.0524; H 0.5706 0.4416 0.0253; H 0.6645 0.4633 0.0130; H 0.8919 0.0446 0.1559; H 0.9134 0.0580 0.0566; H 0.8092 0.0570 0.1113; H 0.7285 0.2432 0.0126; H 0.7619 0.3225 0.0209; H 0.8471 0.2171 0.9802; H 0.8616 0.3052 0.1323; H 0.9533 0.2026 0.0905; H 0.9023 0.2087 0.1893; H 0.5263 0.5174 0.3476; H 0.4050 0.5750 0.3896; H 0.4480 0.5590 0.2906; H 0.3184 0.4730 0.3088; H 0.2853 0.4900 0.4070; H 0.3281 0.3825 0.3715; H 0.4730 0.3128 0.4682; H 0.4149 0.4257 0.4969; H 0.5371 0.3697 0.4606; H 0.2415 0.1425 0.8880; H 0.2447 0.1721 0.7920; H 0.2280 0.0787 0.8312; H 0.0835 0.1078 0.9344; H 0.9923 0.2195 0.9503; H 0.0929 0.1834 0.9817; H 0.9304 0.1566 0.8692; H 0.9601 0.1575 0.7693; H 0.0460 0.1312 0.8159; H 0.8371 0.3099 0.7697; H 0.8298 0.3926 0.8209; H 0.8059 0.3062 0.8695; H 0.8700 0.4759 0.9739; H 0.9006 0.3625 0.9656; H 0.8029 0.4493 0.9367; H 0.8284 0.5434 0.8300; H 0.9423 0.5076 0.7690; H 0.9106 0.5578 0.8573; H 0.1582 0.5016 0.5241; H 0.2630 0.4062 0.5335; H 0.2385 0.5137 0.5565; H 0.1083 0.5930 0.6647; H 0.0535 0.5353 0.7282; H 0.0306 0.5706 0.6383; H 0.4122 0.1516 0.5640; H 0.3658 0.2694 0.5541; H 0.3303 0.2119 0.5106; H 0.2464 0.1370 0.5911; H 0.1985 0.1613 0.6890; H 0.3204 0.0908 0.6519; H 0.4660 0.2387 0.6368; H 0.3953 0.1922 0.6951; H 0.4331 0.2494 0.7360; H 0.3657 0.4094 0.7260; H 0.2843 0.4682 0.6717; H 0.4041 0.3968 0.6267; H 0.1182 0.3977 0.5260; H 0.0706 0.3463 0.4911; H 0.1738 0.2799 0.5201; H 0.0676 0.1772 0.6203; H 0.9764 0.2533 0.5794; H 0.9538 0.2408 0.6783; H 0.8684 0.4479 0.6957; H 0.8857 0.4512 0.5969; H 0.9309 0.5011 0.6367; H 0.1795 0.5192 0.7972; H 0.1483 0.5336 0.8962; H 0.0635 0.5515 0.8521; H 0.0181 0.4240 0.9689; H 0.1106 0.3993 0.0064; H 0.1034 0.3117 0.9755; H 0.3154 0.2510 0.8720; H 0.2935 0.3380 0.9277; H 0.3372 0.3395 0.8283; H 0.5213 0.2930 0.8789; H 0.5137 0.2249 0.8214; H 0.5550 0.3017 0.7792; H 0.7073 0.2711 0.7788; H 0.7740 0.1775 0.8288; H 0.6706 0.2697 0.8787; H 0.4504 0.1710 0.9384; H 0.5566 0.1462 0.9552; H 0.5091 0.0719 0.9871; H 0.4562 0.0878 0.8377; H 0.5015 0.9930 0.8955; H 0.5631 0.9913 0.7993; H 0.8102 0.9980 0.9777; H 0.6974 0.0800 0.9714; H 0.7901 0.1067 0.9449; H 0.9083 0.9748 0.7718; H 0.9313 0.9225 0.8587; H 0.9211 0.0304 0.8363; H 0.6209 0.9192 0.5682; H 0.7424 0.8537 0.5586; H 0.6975 0.9609 0.5154; H 0.5928 0.0911 0.5961; H 0.5854 0.0821 0.6939; H 0.5282 0.0411 0.6574; H 0.9831 0.8413 0.5292; H 0.8861 0.8252 0.5395; H 0.9869 0.7380 0.5639; H 0.9465 0.8503 0.7331; H 0.0267 0.7575 0.6725; H 0.0128 0.8656 0.6426; H 0.8265 0.6581 0.7327; H 0.9034 0.6991 0.6783; H 0.8483 0.6638 0.6334; H 0.6871 0.7541 0.6409; H 0.6189 0.8514 0.6990; H 0.6638 0.7433 0.7401; H 0.8663 0.1328 0.7005; H 0.9025 0.1452 0.6016; H 0.9424 0.0373 0.6422; H 0.8385 0.0928 0.4953; H 0.7644 0.0437 0.5253; H 0.8801 0.9835 0.5329; H 0.6228 0.2197 0.6236; H 0.7101 0.2523 0.5837; H 0.6640 0.2531 0.6826; H 0.7628 0.9036 0.9731; H 0.6461 0.9336 0.9807; H 0.7208 0.8266 0.0107; H 0.6142 0.8173 0.8812; H 0.6874 0.7316 0.9326; H 0.7160 0.7239 0.8331; H 0.9091 0.7156 0.7969; H 0.8942 0.6937 0.8951; H 0.9233 0.7782 0.8540"}, "gas": {"Nb2(C3H9NSi)2(NMe2)6": {"search": "The learned potential OrbMol-v2 relaxed 40 shaken starts, with any groups turned, and no other isomer tried. DFT relaxed the shape that it has in the crystal's start, and the potential's lowest. They ended within 0.3 kJ/mol.", "ligand_atoms_at_bonding_distance": "Nb has 5 N (×2)", "dipole_D": 1.12, "structure_Å": "Nb 0.865 0.795 1.066; Nb -0.918 -0.827 -0.995; Si 2.105 -2.197 0.134; Si -1.734 2.423 -0.633; N 2.015 2.194 0.225; N 2.295 0.494 2.537; N -0.431 1.235 2.569; N -1.542 -2.434 0.082; N -2.808 -0.806 -1.848; N -0.097 -1.027 -2.803; N 0.906 -0.937 0.185; N -0.851 0.971 -0.260; C 2.362 3.446 0.871; C 2.674 2.043 -1.061; C 3.716 0.789 2.428; C 2.036 -0.087 3.847; C -0.107 2.148 3.653; C -1.795 0.756 2.707; C -1.337 -2.660 1.502; C -2.230 -3.569 -0.513; C -4.043 -1.133 -1.150; C -3.128 -0.432 -3.217; C -0.292 -2.188 -3.653; C 0.691 0.002 -3.460; C 2.604 -2.838 1.835; C 1.507 -3.704 -0.832; C 3.658 -1.567 -0.737; C -3.604 2.230 -0.491; C -1.272 3.847 0.516; C -1.330 2.983 -2.391; H 3.455 3.516 1.048; H 1.852 3.548 1.840; H 2.074 4.312 0.242; H 2.326 2.814 -1.780; H 2.474 1.052 -1.486; H 3.773 2.158 -0.961; H 3.959 1.219 1.448; H 4.042 1.501 3.217; H 4.333 -0.125 2.559; H 2.652 -0.991 4.019; H 0.980 -0.372 3.949; H 2.289 0.626 4.660; H -0.756 3.048 3.618; H 0.941 2.475 3.595; H -0.263 1.677 4.646; H -1.923 0.159 3.634; H -2.088 0.137 1.849; H -2.507 1.606 2.769; H -2.303 -2.728 2.045; H -0.740 -1.856 1.950; H -0.801 -3.617 1.676; H -1.615 -4.489 -0.432; H -2.444 -3.389 -1.576; H -3.193 -3.778 -0.002; H -4.763 -0.292 -1.182; H -3.847 -1.372 -0.095; H -4.552 -2.002 -1.620; H -2.224 -0.164 -3.779; H -3.818 0.438 -3.251; H -3.644 -1.260 -3.751; H -0.820 -1.914 -4.589; H -0.885 -2.960 -3.140; H 0.678 -2.639 -3.941; H 1.723 -0.352 -3.661; H 0.744 0.905 -2.839; H 0.243 0.283 -4.436; H 3.293 -2.153 2.348; H 3.118 -3.808 1.721; H 1.731 -2.996 2.488; H 0.634 -4.176 -0.354; H 1.237 -3.461 -1.870; H 2.316 -4.454 -0.864; H 3.440 -1.269 -1.776; H 4.428 -2.357 -0.773; H 4.093 -0.699 -0.217; H -4.069 3.229 -0.443; H -3.893 1.681 0.418; H -4.030 1.705 -1.357; H -1.534 3.629 1.563; H -1.831 4.748 0.213; H -0.201 4.092 0.477; H -0.256 3.204 -2.503; H -1.887 3.901 -2.641; H -1.599 2.215 -3.135"}, "NbC9H27N4Si (the monomer)": {"search": "The learned potential OrbMol-v2 relaxed 40 shaken starts, with its groups turned and its ligands swung about the metal. DFT relaxed the shape that it has in the crystal's start, and the potential's lowest. They ended within 0.3 kJ/mol.", "net_unpaired_electrons": 0, "ligand_atoms_at_bonding_distance": "Nb has 4 N", "dipole_D": 2.04, "structure_Å": "Nb -0.057 -0.537 0.329; Si 0.261 2.449 -1.502; N 0.104 0.981 -0.602; N 1.776 -1.229 0.775; N -1.046 -1.885 -0.785; N -1.078 -0.163 2.019; C 1.963 -2.616 1.163; C 3.039 -0.517 0.672; C -1.665 -3.042 -0.160; C -1.328 -1.819 -2.209; C -1.016 -1.090 3.135; C -1.850 1.026 2.340; C -0.287 2.162 -3.280; C -0.817 3.784 -0.726; C 2.057 3.012 -1.486; H 2.605 -3.157 0.438; H 1.000 -3.153 1.207; H 2.441 -2.700 2.160; H 3.573 -0.509 1.643; H 2.868 0.523 0.363; H 3.712 -0.996 -0.069; H -1.470 -3.064 0.925; H -2.766 -3.035 -0.294; H -1.282 -3.990 -0.590; H -0.938 -2.714 -2.735; H -0.862 -0.928 -2.651; H -2.420 -1.774 -2.402; H -0.564 -0.617 4.031; H -0.402 -1.973 2.889; H -2.025 -1.451 3.422; H -2.896 0.765 2.599; H -1.867 1.715 1.485; H -1.421 1.562 3.212; H 0.336 1.394 -3.766; H -0.209 3.086 -3.876; H -1.334 1.822 -3.320; H -1.879 3.488 -0.734; H -0.525 3.968 0.320; H -0.729 4.737 -1.274; H 2.403 3.202 -0.457; H 2.189 3.942 -2.063; H 2.714 2.245 -1.927"}}}, "run_times": ["r²SCAN single point on a molecule, to choose its spin, in VASP (84 atoms): 82 s on 32 vCPUs (Intel Xeon).", "rev-vdW-DF2 relaxation of a crystal and its cell in VASP (504 atoms): 11,170 s on 32 vCPUs (Intel Xeon).", "single points on a crystal, up to r²SCAN+rVV10, in VASP (504 atoms): 3,159 s on 32 vCPUs (AMD EPYC).", "single points on a crystal, up to PBE0, in VASP (504 atoms): 8,262 s on 32 vCPUs (AMD EPYC).", "rev-vdW-DF2 single point on a molecule in its crystal's shape, in VASP, 3 runs (84 atoms): 169 to 282 s each on 32 vCPUs (AMD EPYC).", "a search of a molecule's shapes, with the learned potential OrbMol-v2, 3 runs (42 to 84 atoms): 167 to 267 s each on 8 vCPUs (AMD EPYC, Intel Xeon).", "rev-vdW-DF2 relaxation of a molecule in VASP, 2 runs (84 atoms): 638 to 973 s each on 32 vCPUs (AMD EPYC).", "single points on a molecule, up to r²SCAN+rVV10, in VASP (84 atoms): 954 s on 32 vCPUs (AMD EPYC).", "single points on a molecule, up to PBE0, in VASP (84 atoms): 1,294 s on 32 vCPUs (AMD EPYC).", "r²SCAN single point on a molecule, to choose its spin, in VASP (42 atoms): 68 s on 16 vCPUs (AMD EPYC).", "rev-vdW-DF2 relaxation of a molecule in VASP, 2 runs (42 atoms): 833 to 1,752 s each on 16 vCPUs (AMD EPYC, Intel Xeon).", "single points on a molecule, up to r²SCAN+rVV10, in VASP (42 atoms): 890 s on 16 vCPUs (Intel Xeon).", "single points on a molecule, up to PBE0, in VASP (42 atoms): 364 s on 16 vCPUs (AMD EPYC)."]}